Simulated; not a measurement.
{"formula": "K4RuO4", "space_group": "I4/m", "property": "magnetic ground state among collinear orders", "method": {"name": "r²SCAN", "program": "dft", "known_error": "On insulators without a U in our tests, it told rightly whether a magnet has a net moment or is an antiferromagnet in 124 of 135, missed measured ordered moments by 0.4 μB on average, and gave an order to 9 of 22 that really have none. Its competing phases and elements may have used any of our builds. Put on one zero, their energies agreed within 0.13 meV per atom in nine of ten, but about one magnetic run in fifty ended in another state."}, "notes": ["The moments are spins alone, and a site's is that within a sphere whose radius is about 0.4 of its atom's shortest bond. That holds only a third to three quarters of a 4d or 5d ion's spin."], "caution": "Some of these results are doubtful; see the notes after them.", "values": {"magnetic_order": "antiferromagnetic", "kind_of_order_is_decided_in_this_method": true, "net_moment_μB_per_formula_unit": 0.0, "site_moments_μB": {"Ru": [1.0, -1.0], "O": [0.14, -0.14]}, "list_of_orders": [{"order": "the ground state's order (spins opposed in all of the Ru–Ru pairs at 5.39 Å and half at 6.12 Å)", "energy_meV_per_magnetic_atom": -3.9}, {"order": "parallel spins", "energy_meV_per_magnetic_atom": 0}, {"order": "spins opposed in none of the Ru–Ru pairs at 5.39 Å and half at 6.12 Å", "energy_meV_per_magnetic_atom": 0.1}, {"order": "spins opposed in none of the Ru–Ru pairs at 5.39 Å and all at 6.12 Å", "energy_meV_per_magnetic_atom": 0.5}]}, "structure": {"cell": {"a": 7.771, "c": 5.388}, "sites": [["K", "8h", 0.2052, 0.4074, 0], ["Ru", "2a", 0, 0, 0], ["O", "8h", 0.0742, 0.7676, 0]], "relaxed_in": "r²SCAN", "starting_structure": "a calculated one, made by putting other elements into a structure from the Materials Project or the Crystallography Open Database and relaxing it with the learned potential PET-OMat"}, "ground_state": {"method": "r²SCAN", "program": "dft", "energy_above_hull_meV_per_atom": 0}, "notes_on_the_results": {"notes": ["By their coarse meshes of k-points, the list's energies can be several meV off.", "Spins are opposed in all of the Ru–Ru pairs at 5.39 Å and in half at 6.12 Å. The spins form alternating (101) layers, 4.4 Å apart.", "This is the lowest state found from five collinear starts. The list's distances and energies, per Ru, are from rougher runs with fewer k-points, on the structure relaxed from parallel spins. With the full k-points, and relaxed only where that promised a gain, this state lies 3.9 meV per Ru below parallel spins. Relaxing this order promised next to no gain, so its structure is the one to which the parallel start relaxed. The list leaves out the state without moments, which lies at +811.", "Without a U, the gap in r²SCAN of a compound with moments on an open d shell can be several times too narrow.", "The ground state leaves out spin–orbit coupling, which is strong on Ru, and can change or remove the moments, and with them the order and any gap."]}}